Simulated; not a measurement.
{"formula": "CuScSb2S5", "space_group": "Cmc2_1", "property": "point defect", "of": {"defect": "Cu on Sc's site"}, "method": {"name": "r²SCAN+rVV10 supercell at one k-point, searched from several starting structures in PBEsol, corrected for its size, and set against HSE06's band edges", "program": "VASP 6.6.1, with our DFT code for the band edges and the permittivity, and pydefect 0.10.1 for the correction"}, "notes": ["Charges from 0 to −4 were calculated, in a supercell of 54 atoms whose images lie 10.6 Å apart. There, at one mean-value k-point, away from Γ, VASP relaxed 20 defect structures with PBEsol, and then, with r²SCAN+rVV10, the best at each charge that the defect held. A relaxation stops, often at its first step in the second functional, once it is predicted to gain under 4 meV more in the first or 8 meV in the second, and that gain is counted. One that runs out of steps may have up to 50 meV left. The size correction (after Kumagai and Oba) uses a static permittivity of 13 to 40 by axis.", "Each charge's spin was chosen at a k-point that splits degenerate levels, and in PBEsol unless another came close there, so a higher one may be the true one. Only the nearest neighbours are listed, so longer bonds may be left out.", "The remaining notes are on the crystal's structure and ground state.", "r²SCAN+rVV10 puts Cu's and Ag's filled d levels too high, so such a compound's gap is typically 0.6 to 1.1 eV too narrow, and can close."], "caution": "Some of these results are doubtful; see the notes after them.", "values": {"host_band_gap_eV": 1.58, "stable_charges": null, "transition_levels": [{"charges": "0/-1", "above_valence_band_eV": null, "below_conduction_band_eV": null}, {"charges": "-1/-2", "above_valence_band_eV": null, "below_conduction_band_eV": null}], "formation_energy_with_fermi_level_at_valence_band_top_eV": {"0": null, "-1": null, "-2": 2.59, "-3": 4.59, "-4": null}, "formation_energy_with_fermi_level_in_mid_gap_eV": null, "growth_for_these_energies": {"favours_the_defect": "most", "chemical_potentials_from_elements_at_0_K_eV": {"Cu": -0.25, "Sc": -4.74}, "in_equilibrium_with": ["the phases into which the crystal would decompose, in its place", "elemental Sb", "solid Sb₂S₃ from the Materials Project", "solid Sc₂S₃ from the Materials Project", "solid Cu₉Sb₄S₁₂ (structure by analogy)"]}, "unpaired_electrons": {"0": 0, "-1": null, "-2": 0}}, "structure": {"cell": {"a": 3.777, "b": 17.925, "c": 11.718}, "sites": [["Cu", "4a", 0, 0.0737, 0], ["Sc", "4a", 0, 0.2997, 0.4495], ["Sb", "4a", 0, 0.3491, 0.7845], ["Sb", "4a", 0, 0.4123, 0.1866], ["S", "4a", 0, 0.0058, 0.163], ["S", "4a", 0, 0.1524, 0.4346], ["S", "4a", 0, 0.189, 0.0922], ["S", "4a", 0, 0.2115, 0.795], ["S", "4a", 0, 0.4412, 0.395]], "relaxed_in": "r²SCAN+rVV10", "starting_structure": "a calculated one from the Alexandria database"}, "ground_state": {"method": "r²SCAN+rVV10", "program": "our DFT code", "energy_above_hull_meV_per_atom": 16, "magnetic_order": "none"}, "notes_on_the_results": {"notes": ["Aligned by the mean electrostatic potential, HSE06's valence-band top lies 0.50 eV below r²SCAN+rVV10's, and its conduction-band bottom 0.12 eV above r²SCAN+rVV10's, whose gap is 0.97 eV with the supercell's settings. These values leave out spin–orbit coupling, which narrows the ground state's gap by 0.02 eV. Unless it is said below, a deep level stays put while those edges move, so its depth changes by that edge's shift.", "At a charge of −2, it has 3 S at 2.21 to 2.27 Å, where Sc had 6 S at 2.53 to 2.65 Å and 2 Cu at 3.01 Å (of which 2 Cu are now 3.55 Å away and 3 S are now 3.47 to 4.09 Å away), and lies 1.3 Å off the site. At a charge of −1, with one unpaired electron and 42% of the atoms' spin on one Cu, it has 6 S at 2.41 to 2.92 Å and 2 Cu at 3.02 to 3.15 Å, where Sc had 6 S at 2.53 to 2.65 Å and 2 Cu at 3.01 Å. At a charge of 0, it has 5 S at 2.34 to 2.67 Å and 2 Cu at 3.02 to 3.15 Å, where Sc had 6 S at 2.53 to 2.65 Å and 2 Cu at 3.01 Å (of which 1 S is now 2.91 Å away).", "At a charge of −4 it or the atoms near it can rearrange, but the best such structure that was found didn't come out stable: it has 3 S at 2.23 to 2.33 Å and 1 Cu at 2.89 Å, where Sc had 6 S at 2.53 to 2.65 Å and 2 Cu at 3.01 Å (of which 1 Cu is now 3.78 Å away and 3 S are now 3.05 to 3.50 Å away), and lies 0.9 Å off the site, and one Sb atom has moved 0.7 Å towards the defect's site.", "These energies put the crystal 16 meV per atom above its competing phases of other formulas, which is within the functional's error, so it is taken as level with them, which narrows the chemical potentials' range or fixes them.", "At a charge of −4 at least one starting structure didn't settle, or rearranged the whole cell, and is left out. Where Cu has a partly filled d or f shell, its levels are less sure, since r²SCAN misplaces such a shell. No run was made at a positive charge, since the search stops where PBEsol shows no level of the defect's own for more holes, so such a state isn't ruled out. Not every starting structure settled in the search for a distortion that traps a hole at a charge of −4, so a lower state at a charge of −3 may have been missed.", "This method gives each carrier all of its band edge's move from r²SCAN to HSE06, or none of it, though a carrier may really take a part. Carriers that several atoms near the defect share are given none, which may leave the calculated state too low at a charge of 0 and −1. So the energy at a charge of 0 turns on that, and isn't settled. That leaves the list of stable charges and the level (0/−1) unsettled.", "These numbers aren't settled, and are only for information. With the Fermi level at the valence-band top, the formation energy came out at 1.63 eV at a charge of 0.", "With the Fermi level near enough to the conduction-band bottom its energy is below zero, so it would form until it had pushed the Fermi level back.", "At some charges this defect may be lower with a carrier that traps itself beside it, since such a trap wasn't sought at every charge. So the values that this is likeliest to change aren't given, and the others are for the structures that were found.", "At one or more charges, the potentials at the distant atoms, on which the correction for the supercell's size is aligned, disagree among themselves. So that correction is unusually uncertain there, and the values that it's likeliest to spoil aren't given."], "on_the_method": {"known_error": "This sort of defect wasn't checked systematically, but donors' levels deeper than 0.1 eV were 0.4 eV from measured ones on average, and anion vacancies' 0.6 eV; formation energies were 0.5 eV off for Schottky and Frenkel pairs, nearly all in halides, and a like calculation of neutral oxygen vacancies was 0.8 eV off."}}, "run_times": {"this_property": ["Our DFT code, r²SCAN single point, 2 runs (18 atoms): 16 s (24 k-points) and 47 s (120 k-points) on 4 vCPUs (AMD EPYC).", "Our DFT code, r²SCAN single point with band energies, 2 runs (18 atoms, 81 k-points): 16 s (bands at 16 k-points) and 26 s (bands at 86 k-points) on 16 vCPUs (AMD EPYC).", "Our DFT code, HSE06 single point with band energies (18 atoms, 60 k-points, bands at 2 k-points): 2.4 min on 32 vCPUs (Intel Xeon).", "Our DFT code, r²SCAN single point with band energies (18 atoms, 81 k-points, bands at 4 k-points): 25 s on 4 vCPUs (Intel Xeon).", "Our DFT code, r²SCAN DFPT Γ-point phonons, permittivity and Born charges with their ground state (18 atoms, 81 k-points, further k-points of its own for the field's response): 2.3 min on 16 vCPUs (Intel Xeon).", "pydefect, finite-size charge corrections, 22 runs: 2 to 4 s each on 4 vCPUs, summing to 49 s.", "Its runs, timed or not, include those on the perfect crystal, and any on an element, but not those behind its hull of competing phases."]}}